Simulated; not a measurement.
{"pair": "Fe–La", "atomic_numbers": [26, 57], "series": ["Short-range repulsion between Fe and another atom", "Short-range repulsion between La and another atom"], "about": "The energy of two neutral atoms as they're pushed together, over that of the separate atoms in the same method. It sets how an ion scatters and slows in plasma etching, sputtering and implantation. Each value is that of the lowest electronic state found with the nuclei at rest. A real collision can be too fast to stay in that state, and can eject electrons, and in a solid the neighbours change the last few eV.", "method": "All-electron calculations in PySCF, spin-unrestricted, with scalar relativity (spin-free X2C), Gaussian nuclei, density fitting and no spin–orbit coupling. The basis is Dyall's uncontracted all-electron triple-zeta one, to which we added even-tempered diffuse functions, and d and f functions in its gaps. It has no counterpoise correction. Of the functionals, r²SCAN is the main one, and only ωB97M-V has a term for dispersion.", "search": "At each distance r²SCAN searched the spins and the numbers of filled σ, π, δ and φ orbitals, in the like double-zeta basis, with real orbitals and the symmetry C2v. It moved one electron at a time, tried the neighbouring distances' configurations and orbitals, and tried opposite spins on the two atoms. The other methods ranked up to twelve of its configurations within 2 eV of its lowest, in that basis. Its own lowest few and each of theirs were then run in the triple-zeta basis, where each method gives its lowest. They all start from r²SCAN's orbitals, so they can miss a state that it puts higher or lacks, as where Hartree–Fock would part the two spins further, or slide into another of the same symmetry. No solution's stability was tested, so one may be a saddle point, and too high. For each free atom, up to eight within 2 eV were run in every method. A d-block atom was also run from every high-spin filling of its s and d orbitals, and of their hybrids. Under about 100 eV, Hartree–Fock then made a like search of its own for the pair, and gives the lower of its two results. MP2 and CCSD(T) weren't run on that search's states.", "correlated_methods": "CCSD(T) is unrestricted MP2 in the triple-zeta basis, plus the difference between CCSD(T) and MP2 in the double-zeta one, without its highest empty orbitals. For the pair it's the lowest over the configurations that are lowest in r²SCAN, ωB97M-V or MP2. A run with an amplitude over 0.6 has broken down, and isn't counted, for the pair or for an atom. CCSD(T) also needs the same Hartree–Fock determinant in both bases. So under 100 eV it isn't given where a jump in the difference between their MP2 correlation energies suggests otherwise, as at about 0.2% of points. MP2 and CCSD(T) correlate the outer 19 of the 83 electrons, and are given only at distances where a gap still lies between those and the rest. In MP2 tests of four heavy pairs that freeze shallow shells, that raised the repulsion by up to 4% at 20 to 110 eV, and by up to 16% at a few eV.", "formulas": "ZBL, Kr–C and Molière aren't calculations of this pair. They're the general screened Coulomb formulas that simulators of sputtering and implantation use, with the last two on Firsov's screening length, as in SDTrimSP's manual (Mutzke et al., report IPP 2019-02).", "numerical_checks": "A sample of 89 pairs was searched again, about twice as widely. Atoms with open d shells are the hardest to search, and there is one such atom in 39 of those pairs, and two in 14. Of the sample's 1845 distances, the second search was over 0.05 eV lower at 5 (at worst by 0.08 eV, for Mg–La at 2.2 Å, or 4% of its energy of 2.11 eV), and the first at 4 (at worst by 0.12 eV, for Br–Zr at 2 Å, or 7.1% of its energy of -1.67 eV). At 24 test geometries of 12 pairs, a much finer grid, exact integrals on the same density, and dropping fewer nearly dependent functions each moved r²SCAN's repulsion by at most 0.004 eV, and at most 0.7%.", "lab_check": "This sort of pair hasn't been checked against measurements, which we have only for pairs of noble gases. Pairs of noble gases missed our check against 26 curves of 14 pairs, which were fitted to the scattering of fast beams between 1954 and 1974, and mostly come from one review (Leonas, Sov. Phys. Usp. 15, 266 (1973)). At the middles of those curves, from 0.4 to 78 eV, r²SCAN's closest approach is off by a mean 5.4% (the mark was 5%, the signed mean is +3.7% and the worst 13%), CCSD(T)'s by 5.4% and the ZBL formula's by 9.7%. In its changes between pairs, of a mean 0.61 Å, r²SCAN is off by 21% (the mark was a third), with the right sign in 219 of the 222 over 0.1 Å.", "doubts": ["CCSD(T) puts the free La atom's configuration that is lowest in r²SCAN 0.4 eV over another. So the two methods' curves end in unlike atoms, and r²SCAN's last few eV are less sure, as are the formulas' errors against them.", "Some of these results are doubtful; see the notes after them."], "free_atoms_in_r²SCAN": {"Fe": {"spin": 4, "highest_filled_level_eV": -4.53}, "La": {"spin": 3, "highest_filled_level_eV": -2.94, "spin_in_other_methods": {"LDA": 1, "PBE0": 1, "ωB97M-V": 1, "MP2": 1, "CCSD(T)": 1}}}, "energies_eV": [{"distance_Å": 0.3, "r²SCAN": 8943.1, "LDA": 8919.2, "PBE0": 8938.8, "ωB97M-V": 8943.8, "Hartree–Fock": 8959.0, "ZBL": 9299.2, "Kr–C": 8882.0, "Molière": 9378.4}, {"distance_Å": 0.35, "r²SCAN": 6001.8, "LDA": 5980.2, "PBE0": 5998.8, "ωB97M-V": 6003.4, "Hartree–Fock": 6021.6, "ZBL": 6245.4, "Kr–C": 5962.5, "Molière": 6579.4}, {"distance_Å": 0.4, "r²SCAN": 4199.8, "LDA": 4182.4, "PBE0": 4198.2, "ωB97M-V": 4202.0, "Hartree–Fock": 4219.2, "ZBL": 4340.4, "Kr–C": 4131.9, "Molière": 4761.3}, {"distance_Å": 0.45, "r²SCAN": 2970.4, "LDA": 2956.2, "PBE0": 2968.9, "ωB97M-V": 2972.5, "Hartree–Fock": 2985.8, "MP2": 2978.8, "CCSD(T)": 2979.9, "ZBL": 3100.2, "Kr–C": 2937.7, "Molière": 3522.8}, {"distance_Å": 0.5, "r²SCAN": 2112.5, "LDA": 2101.3, "PBE0": 2111.7, "ωB97M-V": 2114.8, "Hartree–Fock": 2125.5, "MP2": 2119.4, "CCSD(T)": 2120.5, "ZBL": 2264.3, "Kr–C": 2133.5, "Molière": 2649.3}, {"distance_Å": 0.6, "r²SCAN": 1138.9, "LDA": 1130.1, "PBE0": 1138.9, "ωB97M-V": 1141.2, "Hartree–Fock": 1152.3, "MP2": 1145.3, "CCSD(T)": 1146.6, "ZBL": 1272.7, "Kr–C": 1184.4, "Molière": 1550.9}, {"distance_Å": 0.7, "r²SCAN": 659.5, "LDA": 652.1, "PBE0": 660.2, "ωB97M-V": 662.1, "Hartree–Fock": 674.7, "MP2": 665.6, "CCSD(T)": 667.8, "ZBL": 753.8, "Kr–C": 693.1, "Molière": 937.2}, {"distance_Å": 0.8, "r²SCAN": 388.0, "LDA": 381.7, "PBE0": 388.8, "ωB97M-V": 390.3, "Hartree–Fock": 402.4, "MP2": 392.5, "CCSD(T)": 395.2, "ZBL": 464.2, "Kr–C": 421.7, "Molière": 578.9}, {"distance_Å": 0.9, "r²SCAN": 226.1, "LDA": 220.7, "PBE0": 227.2, "ωB97M-V": 228.3, "Hartree–Fock": 240.3, "MP2": 228.7, "CCSD(T)": 232.0, "ZBL": 294.7, "Kr–C": 264.0, "Molière": 363.4}, {"distance_Å": 1.0, "r²SCAN": 131.7, "LDA": 127.0, "PBE0": 133.0, "ωB97M-V": 133.9, "Hartree–Fock": 145.5, "MP2": 133.1, "CCSD(T)": 136.6, "ZBL": 191.9, "Kr–C": 168.9, "Molière": 231.0}, {"distance_Å": 1.1, "r²SCAN": 76.91, "LDA": 72.66, "PBE0": 78.21, "ωB97M-V": 78.92, "Hartree–Fock": 90.08, "MP2": 77.47, "CCSD(T)": 80.96, "ZBL": 127.7, "Kr–C": 109.9, "Molière": 148.3}, {"distance_Å": 1.2, "r²SCAN": 44.51, "LDA": 40.57, "PBE0": 45.78, "ωB97M-V": 46.37, "Hartree–Fock": 57.25, "MP2": 44.28, "CCSD(T)": 48.0, "ZBL": 86.58, "Kr–C": 72.36, "Molière": 96.04}, {"distance_Å": 1.3, "r²SCAN": 24.92, "LDA": 21.21, "PBE0": 26.18, "ωB97M-V": 26.7, "Hartree–Fock": 37.5, "MP2": 23.72, "CCSD(T)": 27.96, "ZBL": 59.76, "Kr–C": 48.13, "Molière": 62.62}, {"distance_Å": 1.4, "r²SCAN": 12.88, "LDA": 9.367, "PBE0": 14.18, "ωB97M-V": 14.67, "Hartree–Fock": 25.48, "MP2": 10.62, "CCSD(T)": 15.53, "ZBL": 41.91, "Kr–C": 32.26, "Molière": 41.07}, {"distance_Å": 1.5, "r²SCAN": 5.541, "LDA": 2.172, "PBE0": 6.882, "ωB97M-V": 7.361, "Hartree–Fock": 17.81, "MP2": 2.325, "CCSD(T)": 7.857, "ZBL": 29.83, "Kr–C": 21.76, "Molière": 27.08}, {"distance_Å": 1.6, "r²SCAN": 1.229, "LDA": -2.028, "PBE0": 2.624, "ωB97M-V": 3.11, "Hartree–Fock": 12.72, "MP2": -2.702, "CCSD(T)": 3.321, "ZBL": 21.51, "Kr–C": 14.76, "Molière": 17.93}, {"distance_Å": 1.8, "r²SCAN": -2.17, "LDA": -5.281, "PBE0": -0.703, "ωB97M-V": -0.231, "Hartree–Fock": 7.32, "MP2": -2.269, "CCSD(T)": -0.011, "ZBL": 11.59, "Kr–C": 6.876, "Molière": 7.953}, {"distance_Å": 2.0, "r²SCAN": -3.014, "LDA": -5.501, "PBE0": -1.752, "ωB97M-V": -1.202, "Hartree–Fock": 4.507, "MP2": -1.18, "CCSD(T)": -1.492, "ZBL": 6.499, "Kr–C": 3.247, "Molière": 3.571}], "closest_approach": {"about": "The turning point of a head-on collision with that energy in the centre-of-mass frame, by interpolating each method's energies.", "values": [{"energy_eV": 1, "distance_Å": {"r²SCAN": 1.608, "LDA": 1.522, "PBE0": 1.669, "ωB97M-V": 1.695, "MP2": 1.517, "CCSD(T)": 1.717, "ZBL": 2.719, "Kr–C": 2.319, "Molière": 2.323}, "formulas'_errors_in_%_of_r²SCAN's_distance": {"ZBL": 69.1, "Kr–C": 44.2, "Molière": 44.5}, "of_the_methods_but_Hartree–Fock": {"spread_in_%_of_r²SCAN's_distance": 12.4, "against_ZBL": "all stop the atoms closer together"}}, {"energy_eV": 3, "distance_Å": {"r²SCAN": 1.551, "LDA": 1.485, "PBE0": 1.588, "ωB97M-V": 1.604, "MP2": 1.49, "CCSD(T)": 1.612, "ZBL": 2.285, "Kr–C": 2.021, "Molière": 2.044}, "formulas'_errors_in_%_of_r²SCAN's_distance": {"ZBL": 47.4, "Kr–C": 30.3, "Molière": 31.8}, "of_the_methods_but_Hartree–Fock": {"spread_in_%_of_r²SCAN's_distance": 8.1, "against_ZBL": "all stop the atoms closer together"}}, {"energy_eV": 10, "distance_Å": {"r²SCAN": 1.433, "LDA": 1.393, "PBE0": 1.451, "ωB97M-V": 1.458, "Hartree–Fock": 1.682, "MP2": 1.406, "CCSD(T)": 1.467, "ZBL": 1.85, "Kr–C": 1.701, "Molière": 1.743}, "formulas'_errors_in_%_of_r²SCAN's_distance": {"ZBL": 29.1, "Kr–C": 18.7, "Molière": 21.6}, "of_the_methods_but_Hartree–Fock": {"spread_in_%_of_r²SCAN's_distance": 5.1, "against_ZBL": "all stop the atoms closer together"}}, {"energy_eV": 30, "distance_Å": {"r²SCAN": 1.269, "LDA": 1.248, "PBE0": 1.276, "ωB97M-V": 1.279, "Hartree–Fock": 1.357, "MP2": 1.264, "CCSD(T)": 1.287, "ZBL": 1.498, "Kr–C": 1.418, "Molière": 1.475}, "formulas'_errors_in_%_of_r²SCAN's_distance": {"ZBL": 18.1, "Kr–C": 11.8, "Molière": 16.3}, "of_the_methods_but_Hartree–Fock": {"spread_in_%_of_r²SCAN's_distance": 3.1, "against_ZBL": "all stop the atoms closer together"}}, {"energy_eV": 100, "distance_Å": {"r²SCAN": 1.051, "LDA": 1.043, "PBE0": 1.054, "ωB97M-V": 1.055, "Hartree–Fock": 1.078, "MP2": 1.053, "CCSD(T)": 1.06, "ZBL": 1.162, "Kr–C": 1.122, "Molière": 1.191}, "formulas'_errors_in_%_of_r²SCAN's_distance": {"ZBL": 10.6, "Kr–C": 6.8, "Molière": 13.3}, "of_the_methods_but_Hartree–Fock": {"spread_in_%_of_r²SCAN's_distance": 1.6, "against_ZBL": "all stop the atoms closer together"}}, {"energy_eV": 300, "distance_Å": {"r²SCAN": 0.848, "LDA": 0.844, "PBE0": 0.848, "ωB97M-V": 0.849, "Hartree–Fock": 0.857, "MP2": 0.85, "CCSD(T)": 0.852, "ZBL": 0.896, "Kr–C": 0.872, "Molière": 0.942}, "formulas'_errors_in_%_of_r²SCAN's_distance": {"ZBL": 5.7, "Kr–C": 2.9, "Molière": 11.1}, "of_the_methods_but_Hartree–Fock": {"spread_in_%_of_r²SCAN's_distance": 0.9, "against_ZBL": "all stop the atoms closer together"}}, {"energy_eV": 1000, "distance_Å": {"r²SCAN": 0.623, "LDA": 0.621, "PBE0": 0.623, "ωB97M-V": 0.623, "Hartree–Fock": 0.626, "MP2": 0.624, "CCSD(T)": 0.624, "ZBL": 0.645, "Kr–C": 0.631, "Molière": 0.687}, "formulas'_errors_in_%_of_r²SCAN's_distance": {"ZBL": 3.5, "Kr–C": 1.2, "Molière": 10.3}, "of_the_methods_but_Hartree–Fock": {"spread_in_%_of_r²SCAN's_distance": 0.5, "against_ZBL": "all stop the atoms closer together"}}, {"energy_eV": 3000, "distance_Å": {"r²SCAN": 0.4486, "LDA": 0.4479, "PBE0": 0.4485, "ωB97M-V": 0.4487, "Hartree–Fock": 0.4493, "ZBL": 0.4551, "Kr–C": 0.4468, "Molière": 0.4779}, "formulas'_errors_in_%_of_r²SCAN's_distance": {"ZBL": 1.5, "Kr–C": -0.4, "Molière": 6.5}, "of_the_methods_but_Hartree–Fock": {"spread_in_%_of_r²SCAN's_distance": 0.2, "against_ZBL": "all stop the atoms closer together"}}]}, "momentum_transfer_cross_section": {"about": "The classical scattering integral of 1 − cos θ over the impact area, at that energy in the centre-of-mass frame, by our own quadrature. A calculated curve counts only where it's positive, so the pair's attraction is left out. The nuclear stopping is the energy that the moving atom loses to one at rest, integrated over the impact area, and so is that area times half its loss in a head-on collision. It's for the elements' mean masses, and leaves out electronic stopping.", "values": [{"energy_eV": 100, "area_Å²": {"r²SCAN": 3.94, "LDA": 3.88, "PBE0": 3.96, "ωB97M-V": 3.97, "MP2": 3.97, "CCSD(T)": 4.01, "ZBL": 4.94, "Kr–C": 4.57, "Molière": 5.07}, "formulas'_errors_in_%_of_r²SCAN's_area": {"ZBL": 25.3, "Kr–C": 15.9, "Molière": 28.6}, "nuclear_stopping": {"Fe on La": {"energy_in_the_laboratory_eV": 140, "eV_Å²": {"r²SCAN": 226.0, "ZBL": 283.0}}, "La on Fe": {"energy_in_the_laboratory_eV": 349, "eV_Å²": {"r²SCAN": 563.0, "ZBL": 705.0}}}}, {"energy_eV": 300, "area_Å²": {"r²SCAN": 2.63, "LDA": 2.61, "PBE0": 2.64, "ωB97M-V": 2.64, "MP2": 2.65, "CCSD(T)": 2.66, "ZBL": 3.01, "Kr–C": 2.84, "Molière": 3.28}, "formulas'_errors_in_%_of_r²SCAN's_area": {"ZBL": 14.3, "Kr–C": 8.1, "Molière": 24.5}, "nuclear_stopping": {"Fe on La": {"energy_in_the_laboratory_eV": 421, "eV_Å²": {"r²SCAN": 453.0, "ZBL": 518.0}}, "La on Fe": {"energy_in_the_laboratory_eV": 1046, "eV_Å²": {"r²SCAN": 1130.0, "ZBL": 1290.0}}}}, {"energy_eV": 1000, "area_Å²": {"r²SCAN": 1.51, "LDA": 1.5, "PBE0": 1.51, "ωB97M-V": 1.51, "MP2": 1.52, "CCSD(T)": 1.52, "ZBL": 1.62, "Kr–C": 1.55, "Molière": 1.83}, "formulas'_errors_in_%_of_r²SCAN's_area": {"ZBL": 7.4, "Kr–C": 2.5, "Molière": 21.5}, "nuclear_stopping": {"Fe on La": {"energy_in_the_laboratory_eV": 1402, "eV_Å²": {"r²SCAN": 865.0, "ZBL": 928.0}}, "La on Fe": {"energy_in_the_laboratory_eV": 3487, "eV_Å²": {"r²SCAN": 2150.0, "ZBL": 2310.0}}}}, {"energy_eV": 3000, "area_Å²": {"r²SCAN": 0.804, "LDA": 0.802, "PBE0": 0.804, "ωB97M-V": 0.804, "ZBL": 0.841, "Kr–C": 0.809, "Molière": 0.948}, "formulas'_errors_in_%_of_r²SCAN's_area": {"ZBL": 4.6, "Kr–C": 0.6, "Molière": 17.9}, "nuclear_stopping": {"Fe on La": {"energy_in_the_laboratory_eV": 4206, "eV_Å²": {"r²SCAN": 1380.0, "ZBL": 1450.0}}, "La on Fe": {"energy_in_the_laboratory_eV": 10462, "eV_Å²": {"r²SCAN": 3440.0, "ZBL": 3600.0}}}}]}, "electronic_states": {"about": "In r²SCAN. The screening is the energy as a share of the bare nuclei's repulsion. The spin is the excess of electrons with one spin over those with the other, or 2S. Where S² is well over S(S + 1), the determinant mixes several spin states, and its spin needn't be the true ground state's. Other methods' spins are given where their lowest configuration's differs. A dipole is positive if the second atom's end is. The next configuration's energy is over the lowest's, and is given only where one that was run lies within 1 eV. It has to differ in its numbers of σ, π, δ or φ electrons, or of doubly filled orbitals.", "values": [{"distance_Å": 0.3, "screening": 0.126, "electrons": "32 σ, 34 π, 13 δ, 4 φ", "spin": 3, "S²": 3.76, "highest_filled_level_eV": -2.46, "dipole_D": 1.36, "next_configuration_eV": 0.62, "starts_tried": 25}, {"distance_Å": 0.35, "screening": 0.0984, "electrons": "31 σ, 36 π, 12 δ, 4 φ", "spin": 1, "S²": 0.75, "highest_filled_level_eV": -6.31, "dipole_D": 1.04, "starts_tried": 17}, {"distance_Å": 0.4, "screening": 0.0787, "electrons": "32 σ, 36 π, 12 δ, 3 φ", "spin": 1, "S²": 0.75, "highest_filled_level_eV": -5.06, "dipole_D": -0.01, "starts_tried": 18}, {"distance_Å": 0.45, "screening": 0.0626, "electrons": "32 σ, 36 π, 13 δ, 2 φ", "spin": 3, "S²": 3.76, "highest_filled_level_eV": -2.88, "dipole_D": 0.04, "starts_tried": 21}, {"distance_Å": 0.5, "screening": 0.0495, "electrons": "33 σ, 36 π, 13 δ, 1 φ", "spin": 3, "S²": 3.76, "highest_filled_level_eV": -3.3, "dipole_D": 0.47, "next_configuration_eV": 0.16, "starts_tried": 38}, {"distance_Å": 0.6, "screening": 0.032, "electrons": "34 σ, 36 π, 13 δ", "spin": 1, "S²": 0.76, "highest_filled_level_eV": -3.34, "dipole_D": 0.67, "next_configuration_eV": 0.18, "starts_tried": 22}, {"distance_Å": 0.7, "screening": 0.0216, "electrons": "34 σ, 36 π, 13 δ", "spin": 1, "S²": 0.76, "highest_filled_level_eV": -1.36, "dipole_D": -1.02, "next_configuration_eV": 0.12, "starts_tried": 17}, {"distance_Å": 0.8, "screening": 0.0145, "electrons": "35 σ, 36 π, 12 δ", "spin": 1, "S²": 0.76, "highest_filled_level_eV": -2.19, "dipole_D": -1.27, "next_configuration_eV": 0.71, "starts_tried": 9}, {"distance_Å": 0.9, "screening": 0.00953, "electrons": "35 σ, 36 π, 12 δ", "spin": 1, "S²": 0.76, "highest_filled_level_eV": -2.51, "dipole_D": -0.34, "starts_tried": 8}, {"distance_Å": 1.0, "screening": 0.00617, "electrons": "35 σ, 36 π, 12 δ", "spin": 1, "S²": 0.76, "highest_filled_level_eV": -2.69, "dipole_D": 1.06, "starts_tried": 8}, {"distance_Å": 1.1, "screening": 0.00396, "electrons": "35 σ, 36 π, 12 δ", "spin": 1, "S²": 0.75, "highest_filled_level_eV": -2.71, "dipole_D": 2.44, "starts_tried": 8}, {"distance_Å": 1.2, "screening": 0.0025, "electrons": "35 σ, 36 π, 12 δ", "spin": 1, "S²": 0.75, "highest_filled_level_eV": -2.67, "dipole_D": 3.33, "starts_tried": 37}, {"distance_Å": 1.3, "screening": 0.00152, "electrons": "35 σ, 36 π, 12 δ", "spin": 1, "S²": 0.75, "highest_filled_level_eV": -2.66, "dipole_D": 3.76, "starts_tried": 38}, {"distance_Å": 1.4, "screening": 0.000845, "electrons": "35 σ, 36 π, 12 δ", "spin": 1, "S²": 0.75, "highest_filled_level_eV": -2.69, "dipole_D": 3.99, "starts_tried": 46}, {"distance_Å": 1.5, "screening": 0.000389, "electrons": "35 σ, 36 π, 12 δ", "spin": 1, "S²": 0.75, "highest_filled_level_eV": -2.76, "dipole_D": 4.08, "starts_tried": 46}, {"distance_Å": 1.6, "screening": 9.21e-05, "electrons": "35 σ, 36 π, 12 δ", "spin": 1, "S²": 0.75, "highest_filled_level_eV": -2.88, "dipole_D": 4.11, "starts_tried": 46}, {"distance_Å": 1.8, "screening": -0.000183, "electrons": "35 σ, 36 π, 12 δ", "spin": 1, "S²": 0.76, "highest_filled_level_eV": -2.87, "dipole_D": 4.14, "spin_in_other_methods": {"MP2": 3}, "next_configuration_eV": 0.26, "starts_tried": 56}, {"distance_Å": 2.0, "screening": -0.000283, "electrons": "36 σ, 36 π, 11 δ", "spin": 1, "S²": 1.21, "highest_filled_level_eV": -3.42, "dipole_D": 3.19, "spin_in_other_methods": {"MP2": 3}, "next_configuration_eV": 0.81, "starts_tried": 46}]}, "convergence_with_the_basis": [{"distance_Å": 0.45, "r²SCAN_eV": {"double_zeta": 3032.8, "triple_zeta": 2970.4, "quadruple_zeta": 2958.4}, "triple_over_quadruple_in_%": 0.4}, {"distance_Å": 0.9, "r²SCAN_eV": {"double_zeta": 232.0, "triple_zeta": 226.1, "quadruple_zeta": 225.3}, "triple_over_quadruple_in_%": 0.4}, {"distance_Å": 1.3, "r²SCAN_eV": {"double_zeta": 25.98, "triple_zeta": 24.92, "quadruple_zeta": 24.59}, "triple_over_quadruple_in_%": 1.3}, {"distance_Å": 1.5, "r²SCAN_eV": {"double_zeta": 5.908, "triple_zeta": 5.541, "quadruple_zeta": 5.366}, "triple_over_quadruple_in_%": 3.3}], "against_VASP": {"about": "How close VASP's PAW files can come. These are other runs than those above: r²SCAN without spin and with Fermi smearing of 0.3 eV, for the pair and its atoms, so that both codes treat spin and occupations alike. The values are free energies. VASP had its PBE-made files, a cubic box of 11 Å and the stated cutoff. Its error is against PySCF with all electrons, and includes those of its frozen cores, its overlapping spheres, its cutoff and its box, and that of PySCF's basis. The box's reached 3.5% in tests with Cs, at 3 eV. VASP's error is given as a percentage only where the all-electron repulsion is over 3 eV. A null is a run that didn't converge or finish, as VASP's may not where its spheres overlap far.", "values": [{"distance_Å": 1.0, "all_electrons_eV": 129.0, "VASP_eV": {"Fe and La_s at 400 eV": 159.1, "Fe_pv and La at 400 eV": 121.5, "Fe_sv_GW and La_GW at 900 eV": 132.0}, "error_in_%": {"Fe and La_s at 400 eV": 23.4, "Fe_pv and La at 400 eV": -5.8, "Fe_sv_GW and La_GW at 900 eV": 2.3}}, {"distance_Å": 1.1, "all_electrons_eV": 74.16, "VASP_eV": {"Fe and La_s at 400 eV": 108.7, "Fe_pv and La at 400 eV": 79.35, "Fe_sv_GW and La_GW at 900 eV": 78.19}, "error_in_%": {"Fe and La_s at 400 eV": 46.5, "Fe_pv and La at 400 eV": 7.0, "Fe_sv_GW and La_GW at 900 eV": 5.4}}, {"distance_Å": 1.2, "all_electrons_eV": 41.76, "VASP_eV": {"Fe and La_s at 400 eV": 73.24, "Fe_pv and La at 400 eV": 50.8, "Fe_sv_GW and La_GW at 900 eV": 44.26}, "error_in_%": {"Fe and La_s at 400 eV": 75.4, "Fe_pv and La at 400 eV": 21.6, "Fe_sv_GW and La_GW at 900 eV": 6.0}}, {"distance_Å": 1.3, "all_electrons_eV": 22.16, "VASP_eV": {"Fe and La_s at 400 eV": 47.78, "Fe_pv and La at 400 eV": 30.19, "Fe_sv_GW and La_GW at 900 eV": 23.44}, "error_in_%": {"Fe and La_s at 400 eV": 115.6, "Fe_pv and La at 400 eV": 36.2, "Fe_sv_GW and La_GW at 900 eV": 5.7}}, {"distance_Å": 1.4, "all_electrons_eV": 10.13, "VASP_eV": {"Fe and La_s at 400 eV": 29.34, "Fe_pv and La at 400 eV": 15.58, "Fe_sv_GW and La_GW at 900 eV": 10.67}, "error_in_%": {"Fe and La_s at 400 eV": 189.6, "Fe_pv and La at 400 eV": 53.7, "Fe_sv_GW and La_GW at 900 eV": 5.3}}, {"distance_Å": 1.5, "all_electrons_eV": 2.795, "VASP_eV": {"Fe and La_s at 400 eV": 16.26, "Fe_pv and La at 400 eV": 5.952, "Fe_sv_GW and La_GW at 900 eV": 2.923}}, {"distance_Å": 1.6, "all_electrons_eV": -1.523, "VASP_eV": {"Fe and La_s at 400 eV": 7.332, "Fe_pv and La at 400 eV": 0.138, "Fe_sv_GW and La_GW at 900 eV": -1.579}}, {"distance_Å": 1.8, "all_electrons_eV": -5.055, "VASP_eV": {"Fe and La_s at 400 eV": -1.933, "Fe_pv and La at 400 eV": -4.625, "Fe_sv_GW and La_GW at 900 eV": -5.13}}, {"distance_Å": 2.0, "all_electrons_eV": -5.525, "VASP_eV": {"Fe and La_s at 400 eV": -4.768, "Fe_pv and La at 400 eV": -5.385, "Fe_sv_GW and La_GW at 900 eV": -5.541}}, {"distance_Å": 2.2, "all_electrons_eV": null, "VASP_eV": {"Fe and La_s at 400 eV": -4.934, "Fe_pv and La at 400 eV": -4.981, "Fe_sv_GW and La_GW at 900 eV": -5.037}}]}, "notes_on_the_results": {"doubts": ["At 1.5, 1.6, 1.8, 2 Å a coupled-cluster amplitude is over 0.25, so one determinant describes the pair poorly, and MP2 and CCSD(T) are less sure there.", "At 1.3, 1.4, 1.5, 1.6, 1.8 Å MP2 is over 1.5 eV and over 10% from CCSD(T), so its second order isn't enough there."]}, "run_times": ["a free atom's levels in PySCF, in r²SCAN and then Hartree–Fock, to choose its frozen core, 2 runs (1 atoms): 9 to 38 s each on 16 vCPUs (AMD EPYC).", "all-electron runs of a free atom in PySCF: a search of its configurations in r²SCAN, and then LDA, PBE0, ωB97M-V, Hartree–Fock, MP2 and CCSD(T), 2 runs (1 atoms): 88 to 1,109 s each on 16 vCPUs (AMD EPYC, Intel Xeon).", "all-electron runs of the pair at each distance in PySCF: a search of its configurations in r²SCAN, and then LDA, PBE0, ωB97M-V, Hartree–Fock, MP2 and CCSD(T) (2 atoms): 12,516 s on 32 vCPUs (AMD EPYC).", "a search of the pair's configurations, in all-electron Hartree–Fock in PySCF (2 atoms): 4,622 s on 16 vCPUs (AMD EPYC).", "all-electron runs of a free atom in PySCF, from each high-spin filling of its s and d orbitals: r²SCAN, LDA, PBE0, ωB97M-V, Hartree–Fock, MP2 and CCSD(T), 2 runs (1 atoms): 106 to 570 s each on 16 vCPUs (AMD EPYC).", "all-electron r²SCAN single points without spin in PySCF, of the pair and its atoms (2 atoms): 332 s on 16 vCPUs (AMD EPYC)."]}